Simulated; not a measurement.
{"formula": "Rb", "space_group": "I4_1/amd", "property": "optical response and colour of a metal", "method": {"name": "r²SCAN", "program": "dft", "known_error": "In our tests on 21 metals, its reflectance near 633 nm missed the measured one by 4 percentage points in the median, but by 19 to 28 in copper, TiN and AuAl₂, and in an earlier test by 38 in VN."}, "notes": ["The spectrum is that of independent particles, without local fields or spin–orbit coupling. The free electrons' damping isn't calculated, but taken as 0.1 eV. The transitions between bands are smeared by 0.1 eV, and their lifetimes, which would smooth peaks and dips, are left out.", "A reflectance is a flat surface's at normal incidence, and the colour is that of its mirror reflection in daylight. They and ε are means over polarisations. The film is free-standing and has that mean ε, and the sunlight is AM1.5G. The sphere is far smaller than the wavelength, and a value for a range is a mean over photon energy.", "The lowest plasmon is taken as the first energy at which ε₁ rises through zero with an ε₂ under 2, or under 5 if that zero is sharp. The strongest peak of energy loss can lie far higher."], "caution": "The crystal's structure or ground state is in some doubt; see the notes after the results.", "values": {"unscreened_plasma_energy_of_free_electrons_eV": 3.72, "polarisation_of_plasmon_and_onset": "none, as they are those of the mean ε", "lowest_plasmon_eV": 3.24, "interband_onset_eV": null, "width_of_clear_window_above_plasmon_eV": 13.78, "reflectance_percent": {"450 nm": 74, "550 nm": 82, "633 nm": 85, "650 nm": 86}, "permittivity_at_633_nm": {"ε1": -2.4, "ε2": 0.42}, "interband_ε2": {"0.5 eV": 1.1, "0.75 eV": 0.43, "1 eV": 0.25, "1.25 eV": 0.18, "1.5 eV": 0.18, "2 eV": 0.23, "3 eV": 0.1, "5 eV": 0.17}, "plasmonic_quality_−ε1/ε2_at_633_nm": 5.6, "colour_CIELAB": {"L*": 93, "a*": -1, "b*": 7, "C*": 7}, "sunlight_absorbed_by_an_opaque_piece_percent": 16, "daylight_through_a_10_nm_film_percent": 95, "width_of_hyperbolic_range_eV": 0.0, "absorption_of_a_small_sphere_in_water_um2_per_um3": {"400 to 700 nm": 29, "700 to 1350 nm": 74}, "mean_interband_ε2_from_800_to_2500_nm": 0.35}, "measured": ["Measured on Rb (Im-3m): plasma energy 3.65 eV (from optical plasma edge, core polarisation neglected)."], "structure": {"origin_choice": 2, "cell": {"a": 4.732, "c": 17.42}, "sites": [["Rb", "4a", 0, 0.75, 0.125]], "relaxed_in": "r²SCAN", "starting_structure": "a calculated one from the Materials Project"}, "ground_state": {"method": "r²SCAN", "program": "dft", "energy_above_hull_meV_per_atom": 61, "magnetic_order": "none"}, "notes_on_the_results": {"notes": ["The free electrons' plasma energy is 3.72 eV (3.7 across c and 3.8 along c). With the transitions between bands, the lowest plasmon lies at 3.24 eV, where the mean ε₁ rises through zero and ε₂, with the free electrons' part, is 0.15. By axis, the lowest plasmons are: 3.23 eV across c and 3.26 eV along c.", "Up to 8 eV, the mean ε₂ of the transitions between bands has a local peak of 0.21 at 4.3 eV. It is already over 1 at 0.3 eV, the lowest energy that is looked at, so no onset is given. But it falls under 1 higher up. Counting only energies below 5 eV, it stays there longest from 0.53 eV, and that stretch ends at 17.02 eV. It stays under 1 from the plasmon up to 17.02 eV, which is a clear window of 13.78 eV.", "Between 0.5 and 5 eV, a small sphere of it in water absorbs with its most prominent peak at 1.70 eV, where its cross-section for each volume is 369 μm² per μm³ and ε is −3.5 + 0.47i. The sphere's plasmon needs ε₁ near −3.5 and a small ε₂.", "The remaining notes are on the crystal's structure and ground state.", "Another structure of this formula, a measured one (COD 9012877) in space group Im-3m, lies 61 meV per atom below the crystal."]}, "run_times": {"this_property": ["r²SCAN single point with independent-particle optics (2 atoms, 392 k-points, 196-point k-mesh for the optics, 59 bands, k·p interpolation between the k-points): 28 s on 4 vCPUs (AMD EPYC)."]}}